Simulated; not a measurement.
{"formula": "Ca3(BO3)2", "space_group": "P-1", "property": "electric field gradients and quadrupole couplings", "method": {"name": "r²SCAN", "program": "dft", "known_error": "In our tests on 74 crystals, 83 quadrupole couplings of various elements lay typically 10% from the measured ones, and within 25% four times in five, though small ones can be far off."}, "notes": ["The gradients are for atoms at rest. Vzz is the tensor's principal value of largest size. A coupling is the size of eQVzz/h, for the isotope's tabulated quadrupole moment Q (Stone, IAEA, INDC(NDS)-0833, 2021). A site's number counts its element's sites in the structure's order.", "The remaining notes are on the crystal's structure and ground state.", "The gap in r²SCAN is typically 20 to 30% too narrow, by our tests."], "caution": "Some of these results are doubtful; see the notes after them.", "structure": {"cell": {"a": 4.981, "b": 5.34, "c": 6.057, "alpha": 112.2, "beta": 93.64, "gamma": 116.71}, "sites": [["Ca", "1a", 0, 0, 0], ["Ca", "2i", 0.2618, 0.4307, 0.6716], ["B", "2i", 0.3293, 0.7713, 0.2524], ["O", "2i", 0.2061, 0.9653, 0.3248], ["O", "2i", 0.2073, 0.5139, 0.3063], ["O", "2i", 0.4598, 0.1948, 0.8827]], "relaxed_in": "r²SCAN", "starting_structure": "a calculated one from the Alexandria database"}, "values": {"sites": {"Ca1": {"Vzz_1e21_V_per_m2": -2.84, "asymmetry": 0.74, "isotope": "43Ca", "quadrupole_coupling_size_MHz": 2.8, "highest_NQR_line_MHz": 0.565}, "Ca2": {"Vzz_1e21_V_per_m2": -1.46, "asymmetry": 0.53, "isotope": "43Ca", "quadrupole_coupling_size_MHz": 1.44, "highest_NQR_line_MHz": 0.3}, "B": {"Vzz_1e21_V_per_m2": 2.7, "asymmetry": 0.19, "Vzz_axis": "at 89° to its shortest bond (to O)", "isotope": "11B", "quadrupole_coupling_size_MHz": 2.65, "highest_NQR_line_MHz": 1.33}, "O1": {"Vzz_1e21_V_per_m2": -5.73, "asymmetry": 0.81, "isotope": "17O", "quadrupole_coupling_size_MHz": 3.55, "highest_NQR_line_MHz": 0.969}, "O2": {"Vzz_1e21_V_per_m2": -5.49, "asymmetry": 0.86, "isotope": "17O", "quadrupole_coupling_size_MHz": 3.4, "highest_NQR_line_MHz": 0.918}, "O3": {"Vzz_1e21_V_per_m2": -6.89, "asymmetry": 0.45, "isotope": "17O", "quadrupole_coupling_size_MHz": 4.26, "highest_NQR_line_MHz": 1.23}}}, "ground_state": {"method": "r²SCAN", "program": "dft", "energy_above_hull_meV_per_atom": 59, "magnetic_order": "none"}, "notes_on_the_results": {"notes": ["By Löwdin's projections, B's p orbital along the axis of Vzz holds 0.55 electrons, and the two across it 0.65 each on average. These counts move charge from anions to cations, so they compare only between sites with like neighbours, and to about 0.03 electron. In our tests an imbalance of under 0.2 electron followed the gradient poorly.", "Where the asymmetry is near 1, Vzz's sign and axis say little.", "The remaining notes are on the crystal's structure and ground state.", "The crystal lies 59 meV per atom above another structure of this formula, a measured one (COD 9007607) in space group R-3c."]}, "run_times": {"this_property": ["r²SCAN single point with electric field gradients (11 atoms, 336 k-points): 6 s on 16 vCPUs (AMD EPYC).", "r²SCAN single point (11 atoms, 336 k-points): 9 s on 16 vCPUs (AMD EPYC).", "Together these used 4.0 vCPU-minutes."]}}